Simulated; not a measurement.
{"formula": "K2U2Se5", "space_group": "Cmce", "property": "magnetic ordering temperature, exchange couplings and magnons", "method": {"name": "r²SCAN linear response, with a classical Monte Carlo", "program": "The DFT code and UppASD 6.0.2", "known_error": "Our tests had too few crystals with such spins to give its error."}, "notes": ["These values belong to the calculated collinear order, which may well not be the real one, and another order would have others.", "The spins are turned slightly, with all the electrons free to relax, and the energy is mapped on E = −Σ J e·e over pairs of unit vectors, so a positive J favours parallel spins.", "The response is on a k-mesh of 300 points, with 192 empty bands and a smearing of 0.1 eV.", "The Curie–Weiss temperature is much rougher than an ordering temperature, and can have the wrong sign where couplings compete.", "An element's sites are numbered as they come in the structure.", "The remaining notes are on the crystal's structure and ground state.", "A partly filled 5f shell has several states in r²SCAN, and a calculation can end in one that is up to 0.1 eV per atom above the lowest, with another gap and another ranking of the magnetic orders.", "The ground state's moments on uranium are the spins alone, without the orbital moments that spin–orbit coupling brings. The real moments on uranium, and their order, may be quite different, or they may vanish.", "r²SCAN puts the filled 5f levels of uranium too high and the empty ones too low, so the real gap may be much wider than r²SCAN's.", "r²SCAN+rVV10 can choose the wrong magnetic order, or give one to a crystal that really has none."], "caution": "Some of these results are doubtful; see the notes after them.", "values": {"curie_temperature_K": null}, "structure": {"cell": {"a": 15.785, "b": 7.951, "c": 7.956}, "sites": [["K", "8d", 0.205, 0, 0], ["U", "8f", 0, 0.1609, 0.3391], ["Se", "4a", 0, 0, 0], ["Se", "16g", 0.1152, 0.1453, 0.6451]], "relaxed_in": "r²SCAN+rVV10", "starting_structure": "a calculated one from the Alexandria database"}, "ground_state": {"method": "r²SCAN+rVV10", "program": "dft", "energy_above_hull_meV_per_atom": 2, "magnetic_order": "ferromagnetic", "kind_of_order_is_decided_in_this_method": false}, "notes_on_the_results": {"notes": ["Because of the f moments of U, none of the figures below is given as a value.", "In this calculation it is a metal, although the ground state has a gap, so what follows are a metal's couplings and may be far from the insulator's. Its spins are U 2.00 μB, with what they induce around them. The moments on Se1 (0.12 μB) and Se2 (0.10 μB) count as induced, and not as spins. Spin–orbit coupling is left out, and the functional describes the f moments of U badly, so what follows may be far from the truth.", "The chief couplings in meV, each with the first atom's number of such neighbours: U–U +29.7 (1 at 3.62 Å), +21.1 (2 at 4.22 Å), +12.0 (2 at 4.22 Å), +8.6 (1 at 5.97 Å), +3.3 (1 at 5.97 Å), +6.1 (1 at 7.63 Å), +1.8 (2 at 7.65 Å), +0.9 (2 at 7.65 Å), +1.8 (2 at 7.95 Å), +0.2 (2 at 7.95 Å).", "All of one atom's couplings add up to: U +123 meV. The model fades them out between 7 and 14 Å, and each sum is of the faded ones, though the chief couplings are given whole.", "In the model this order is stable against every small turn, so no spiral, canting or other order lies lower.", "In a classical Monte Carlo (UppASD) it orders at 251 K, against 477 K in mean field. In one direction its order has next to no stiffness, since its layers or chains are hardly coupled or since couplings cancel, and a lone layer or chain of such spins never quite orders. So the Monte Carlo's figure is only an estimate: the temperature at which the order spreads across the finite sample that was simulated, or across one of its layers. Whether and where the real crystal orders would depend on its anisotropy and on quantum fluctuations, which are left out. The Curie–Weiss temperature is +477 K.", "Magnons, by UppASD's linear spin-wave theory without anisotropy: their band is 183 meV wide, and some spins twist almost freely, at least in one direction, so no stiffness is given for the long waves. The higher magnons would be broadened by the electrons' spin flips.", "The remaining notes are on the crystal's structure and ground state.", "The magnetic order is undecided, since the states that were compared may fill their orbitals differently."]}, "run_times": {"this_property": ["r²SCAN single point (18 atoms, 36 k-points, spin-polarised, light settings): 27 s on 4 vCPUs (AMD EPYC).", "r²SCAN single point with exchange couplings (18 atoms, 300 k-points, spin-polarised): 68 min on 32 vCPUs (Intel Xeon).", "UppASD, classical Heisenberg Monte Carlo temperature scan with the model's ground state and spin waves (4 spins and 180 couplings per cell, supercells of some thousands of spins): 34 s on 16 vCPUs (Intel Xeon).", "Together these used 36 vCPU-hours."]}}